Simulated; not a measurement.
{"formula": "NbPd6In", "space_group": "P4/mmm", "property": "relaxed structure and formation energy", "method": {"name": "r²SCAN", "program": "dft", "known_error": "On alloys and other crystals with few anions or none in our tests, it missed measured formation enthalpies by 0.05 eV per atom and volumes by 1.5% on average. Its competing phases and elements may have used one too. Put on one zero, their energies agreed within 0.13 meV per atom in nine of ten, but about one magnetic run in fifty ended in another state."}, "notes": ["A learned potential took the relaxation's first steps, and DFT finished it. No distortion of lower symmetry was looked for, except any that an order of spins or orbitals brings, so the crystal may be unstable against one.", "The hull is built from a list of measured and predicted phases of these elements, in the same method. Most of those were relaxed by a learned potential and then loosely by DFT, which in a few left the potential's cell as it was.", "In our tests the cohesive energies of 22 transition metals missed by 0.4 eV per atom on average, and a compound carries its elements' errors in proportion.", "The states at the Fermi level are averaged over about 0.1 eV.", "A label such as Pd1 counts that element's sites, in the structure's order.", "The formation energy is relative to bcc Nb, fcc Pd (ferromagnetic in r²SCAN, unlike the real metal; the moments lower that metal by about 10 meV per Pd atom) and tetragonal In.", "Our list of phases has no other structure of this formula, so none was compared."], "structure": {"cell": {"a": 3.962, "c": 7.949}, "sites": [["Nb", "1a", 0, 0, 0], ["Pd", "1c", 0.5, 0.5, 0], ["Pd", "1d", 0.5, 0.5, 0.5], ["Pd", "4i", 0, 0.5, 0.2392], ["In", "1b", 0, 0, 0.5]], "relaxed_in": "r²SCAN", "before_relaxation": {"source": "a calculated one from the Open Quantum Materials Database", "space_group": "P4/mmm", "cell": {"a": 3.988, "c": 8.008}, "sites": [["Nb", "1a", 0, 0, 0], ["Pd", "1c", 0.5, 0.5, 0], ["Pd", "1d", 0.5, 0.5, 0.5], ["Pd", "4i", 0, 0.5, 0.2391], ["In", "1b", 0, 0, 0.5]]}}, "values": {"formation_energy_eV_per_atom": -0.503, "energy_above_hull_meV_per_atom": 0, "cohesive_energy_eV_per_atom": 4.68, "band_gap_eV": 0.0, "states_at_fermi_level_per_eV_per_atom": 0.16, "unenhanced_sommerfeld_coefficient_mJ_per_K2_per_mol_of_atoms": 0.38, "density_g_per_cm3": 11.26, "volume_Å3_per_atom": 15.6, "magnetic_order": "none", "dimensions_of_bonding": 3, "is_polar": false, "nearest_neighbours_Å": {"Nb–Pd": 2.75, "Pd–Pd": 2.75, "Pd–In": 2.8}, "neighbours": {"Nb": "12 Pd (8 at 2.75 and 4 at 2.80 Å) [cuboctahedron]", "Pd1": "8 Pd at 2.75 Å and 4 Nb at 2.80 Å [cuboctahedron]", "Pd2": "4 In at 2.80 Å and 8 Pd at 2.87 Å [cuboctahedron]", "Pd3": "2 Nb at 2.75 Å, 8 Pd (2 at 2.75, 4 at 2.80 and 2 at 2.87 Å) and 2 In at 2.87 Å [cuboctahedron]", "In": "12 Pd (4 at 2.80 and 8 at 2.87 Å) [cuboctahedron]"}, "shortest_distances_of_other_pairs_Å": {"Nb–Nb": 3.96, "In–In": 3.96, "Nb–In": 3.97}, "lowest_mixture_of_other_formulas": [{"formula": "NbPd9In2", "space_group": "P4/mmm", "share_of_atoms": 0.75, "formation_energy_eV_per_atom": -0.51, "structure_is_from": "Alexandria"}, {"formula": "NbPd3", "space_group": "Pmmn", "share_of_atoms": 0.25, "formation_energy_eV_per_atom": -0.442, "structure_is_from": "the Materials Project"}], "energy_above_that_mixture_meV_per_atom": -11}, "notes_on_the_results": {"notes": ["The relaxed crystal is itself among the listed phases, one from OQMD.", "No lower state came from starting with parallel or opposed spins.", "Its electrons could fill whole bands, but these overlap the next by at least 1.62 eV."]}, "run_times": {"relaxation_and_ground_state": ["The learned potential PET-MAD, first guess at the structure, which DFT may not use (8 atoms): 17 s on 4 vCPUs (AMD EPYC).", "r²SCAN single point, 10 runs: from 8 s (8 atoms, 392 k-points, light settings) to 25 s (16 atoms, 150 k-points, spin-polarised, light settings) on 4 vCPUs (AMD EPYC), summing to 2.5 min.", "r²SCAN single point, 2 runs (16 atoms, spin-polarised, light settings): 10 s (150 k-points) and 12 s (196 k-points) on 16 vCPUs (AMD EPYC).", "r²SCAN relaxation (8 atoms, 294 k-points, 5 steps): 17 s on 4 vCPUs (AMD EPYC).", "r²SCAN single point with band energies (8 atoms, 384 k-points, bands at 178 k-points): 23 s on 4 vCPUs (AMD EPYC).", "Together these used 20 vCPU-minutes."]}}